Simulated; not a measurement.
{"material": "amorphous SiO₂/largely crystalline HfO₂ with an oxide layer of 50% Ti and 50% U", "family": "dipole layers between amorphous silica and largely crystalline hafnia", "design": {"dopant": "U", "codopant": "Ti", "share": 50}, "added_cations_1e14_per_cm2": {"Ti": 3.63, "U": 3.63}, "method": "Learned potentials made this structure. NEP89 quenched the two films, and PET-MAD relaxed them, and then, with every mass set to 25 u, melted the middle of the stack at 5000 K, held it at 3200 K for 4.5 ps, cooled it to 1400 K in 9 ps and then to 100 K, and relaxed it. r²SCAN at 500 eV (PAW, Γ point, dipole correction) then relaxed it for up to 12 steps, towards 0.12 eV/Å. Atoms tagged 0 stayed where the potentials put them, and those tagged 2 moved as one body. The undoped stacks' and crystalline oxides' values were calculated beforehand in the DFT code, with the same PAW files. A threshold shift is the vacuum step of a blank, which is the same stack with a layer of HfO₂, less this stack's.", "check_against_measurements": "This method missed its check: for six elements, differences between mean shifts were 0.32 V off, where 0.25 was allowed and predicting no change gives 0.44. That supports a large change's direction, and not its size. The other quantities are unchecked. Measured with Ti alone, in other stacks: about +0.25 V for 1 nm of its oxide (Maeng et al., Applied Physics Letters 96, 082905, 2010). No measured shift was compared for U.", "limits": "There is no silicon channel, gate metal or fixed charge, and the layer was put at the interface by hand. The potentials have no explicit long-range electrostatics. PET-MAD's energies favour large dipoles more than r²SCAN's do, so it probably exaggerates differences between layers. The slab's free faces can set its gap. The melt's height is fixed by an assumed volume for each oxide, which the added thickness mostly repeats.", "note": "This is one small glass. Its step scatters from glass to glass by 0.6 to 1.2 V, depending on the layer, so only the mean of many is a prediction. A state's shares are as the DFT code divides it among the atoms, and another division would give other shares.", "zero_of_the_shifts": "The blank only adds HfO₂ to HfO₂, which should shift nothing, yet its vacuum step lies 0.26 ± 0.05 V from that of the stack with no layer, for an unknown cause. So the zero of these shifts is unsure by about that much, and those from the blank were mostly more negative than the measured ones. This layer's mean shift is negative from the blank and positive from the stack with no layer, so the calculation doesn't show which way it moves a threshold.", "threshold_shift_of_all_cells_V": {"mean": -0.193, "standard_error": 0.068, "cells": 116, "mean_from_the_stack_with_no_layer": 0.072}, "r2SCAN": {"vacuum_step_hafnia_less_silica_eV": -1.647, "slab_gap_eV": 1.661, "highest_filled_state_shares": {"O": 0.95, "Si": 0.0, "Hf": 0.05, "Ti": 0.0, "U": 0.0}, "lowest_empty_state_shares": {"O": 0.09, "Si": 0.0, "Hf": 0.0, "Ti": 0.0, "U": 0.9}, "threshold_shift_V": -0.249, "largest_force_left_eV_per_angstrom": 0.105, "dopants": {"Ti": {"effective_coordination_number": 4.6, "oxygen_bond_angstrom": 1.886, "share_of_its_oxygens_on_Si": 0.2, "share_of_its_oxygens_on_Hf": 0.6}, "U": {"effective_coordination_number": 3.7, "oxygen_bond_angstrom": 1.965, "share_of_its_oxygens_on_Si": 0.2, "share_of_its_oxygens_on_Hf": 0.33}}, "Si_O_Si_bridges": 43, "oxygens_on_one_Si": 10, "O_O_bonds": 0}, "structure_from_the_learned_potentials": {"cell_angstrom": [10.5, 10.5, 30.0], "elements": "O O O O Si Si O Si Si Si Si O O Si O O O O Si O O O Si O O O Si Si O Si Si Si Si O O O O Si O O O Si O Si O O O O Si O O O O O O Si Si O Si O O O O O Si O O O O Si O O Hf O O O O O O O O O O O O O O Hf O Hf O Hf O O Hf O O O O O Hf Hf O Hf O O O O O Hf O Hf Hf Hf O Hf O Hf O Hf O O O O O O Hf Hf Hf O Hf O O O Hf Hf Hf O O O O Hf Hf O O O Ti U Ti O O U O O Ti O O O O O U O Ti O O O O O O O O U", "tags": "1110011010111111010010010010010001010111011110111000001101001110101001011121111211222112221122121211212122222221122212121212111222121121211211121111111111111111111111111111", "positions_angstrom": [[1.312, 2.808, 10.184], [0.708, 4.81, 13.755], [2.798, 2.608, 17.377], [1.158, 9.436, 7.447], [10.282, 9.322, 8.254], [7.612, 8.891, 13.151], [3.592, 9.158, 12.864], [3.871, 9.848, 6.762], [1.375, 1.514, 11.15], [7.702, 5.45, 6.713], [3.783, 0.226, 9.646], [4.965, 6.629, 11.471], [1.592, 5.201, 11.331], [5.864, 6.36, 12.831], [9.288, 5.75, 17.109], [1.871, 1.924, 12.614], [6.388, 6.367, 6.514], [0.985, 8.842, 12.137], [8.786, 3.986, 9.106], [4.925, 8.612, 6.592], [10.215, 4.65, 9.45], [4.45, 1.598, 9.083], [5.206, 7.167, 7.275], [10.473, 0.738, 11.394], [5.641, 7.363, 8.84], [8.546, 9.056, 5.674], [2.16, 8.447, 13.196], [4.771, 2.083, 7.57], [7.656, 3.997, 5.979], [1.225, 4.414, 9.984], [1.164, 9.407, 5.836], [3.706, 4.853, 8.17], [9.131, 0.048, 6.077], [4.858, 4.966, 9.354], [3.899, 6.18, 7.234], [8.002, 3.581, 10.483], [9.299, 10.493, 7.706], [7.707, 4.808, 11.53], [6.264, 9.779, 12.865], [4.457, 1.2, 12.647], [9.624, 7.906, 7.793], [10.255, 9.621, 11.416], [2.324, 6.83, 13.249], [9.627, 5.087, 13.866], [4.79, 9.999, 10.679], [0.422, 7.996, 5.428], [2.391, 0.491, 10.412], [8.126, 9.013, 14.702], [5.646, 6.244, 10.023], [3.931, 3.467, 7.338], [6.352, 2.299, 7.438], [4.395, 0.877, 6.527], [0.125, 0.099, 5.37], [2.744, 9.601, 5.577], [5.857, 8.158, 19.067], [1.615, 10.394, 15.55], [9.46, 7.758, 6.158], [8.832, 9.295, 12.13], [7.792, 2.586, 6.784], [8.871, 6.288, 5.937], [8.841, 3.99, 14.818], [6.35, 4.732, 15.743], [7.15, 7.36, 12.866], [8.246, 1.367, 5.794], [4.781, 10.132, 12.307], [8.867, 2.793, 7.995], [3.229, 0.893, 19.078], [2.251, 5.004, 8.869], [7.91, 5.144, 8.319], [2.013, 5.253, 12.902], [3.472, 9.816, 8.35], [10.328, 9.223, 9.847], [1.725, 2.599, 19.446], [0.571, 8.084, 18.984], [1.336, 9.672, 24.627], [4.814, 2.436, 14.97], [9.798, 8.901, 16.771], [0.234, 6.036, 20.465], [5.181, 5.418, 18.41], [6.579, 6.174, 24.63], [3.068, 9.728, 20.961], [2.673, 4.48, 19.015], [1.651, 7.922, 22.81], [9.394, 9.677, 24.577], [9.39, 6.181, 24.585], [6.903, 6.973, 16.931], [0.696, 3.729, 16.16], [5.431, 0.924, 24.198], [4.181, 4.431, 22.617], [8.023, 6.177, 23.108], [5.653, 9.705, 20.938], [4.47, 8.004, 20.553], [4.181, 0.924, 22.612], [6.906, 4.426, 22.814], [8.709, 7.374, 16.105], [6.905, 0.925, 22.814], [3.067, 6.221, 20.936], [4.137, 6.184, 24.575], [8.278, 6.169, 20.914], [2.625, 1.082, 15.013], [5.435, 4.426, 24.202], [4.567, 0.969, 20.56], [6.905, 7.926, 22.816], [4.376, 4.596, 20.328], [1.654, 0.924, 22.81], [9.433, 0.926, 22.624], [9.393, 2.675, 24.579], [6.58, 9.676, 24.63], [1.651, 4.428, 22.804], [2.769, 9.673, 23.094], [4.138, 9.677, 24.567], [9.712, 0.906, 20.534], [1.794, 9.716, 19.241], [0.188, 0.924, 24.205], [9.432, 4.428, 22.625], [5.43, 7.925, 24.202], [8.249, 2.58, 20.863], [0.189, 4.425, 24.206], [6.515, 4.793, 12.685], [0.186, 7.923, 24.208], [0.326, 9.7, 20.785], [1.335, 6.17, 24.628], [8.264, 9.674, 20.97], [1.336, 2.678, 24.621], [5.622, 6.183, 20.731], [3.097, 2.697, 20.961], [7.147, 2.406, 18.884], [2.771, 6.176, 23.097], [8.021, 9.676, 23.106], [4.138, 2.676, 24.566], [9.454, 4.36, 20.456], [6.579, 2.675, 24.626], [3.549, 4.842, 15.894], [8.42, 2.532, 17.024], [8.023, 2.675, 23.104], [9.676, 7.928, 20.488], [2.77, 2.677, 23.092], [3.178, 4.144, 13.22], [1.623, 6.129, 17.301], [9.433, 7.922, 22.624], [0.316, 2.694, 20.886], [1.794, 6.475, 19.239], [6.98, 6.347, 19.154], [4.18, 7.924, 22.614], [5.924, 0.659, 19.03], [0.08, 0.577, 15.543], [3.351, 2.296, 13.6], [4.073, 1.239, 16.875], [2.161, 4.498, 16.936], [0.63, 0.95, 18.979], [9.376, 6.555, 14.466], [6.85, 3.003, 15.249], [2.142, 10.166, 17.063], [5.874, 2.5, 17.248], [6.996, 9.612, 19.492], [0.059, 3.822, 18.69], [3.967, 7.817, 16.484], [4.994, 10.35, 16.285], [7.175, 5.979, 10.533], [7.349, 9.878, 17.183], [8.829, 0.113, 16.399], [5.518, 2.891, 20.158], [9.662, 4.012, 17.024], [8.284, 8.017, 19.056], [9.078, 5.016, 12.331], [5.087, 6.553, 14.202], [1.649, 9.079, 14.62], [7.516, 1.303, 14.826], [7.878, 4.398, 19.027], [3.097, 8.044, 19.075], [8.431, 0.745, 18.95], [4.953, 6.329, 16.336]]}, "structure_after_r2SCAN": {"cell_angstrom": [10.5, 10.5, 30.0], "elements": "O O O O Si Si O Si Si Si Si O O Si O O O O Si O O O Si O O O Si Si O Si Si Si Si O O O O Si O O O Si O Si O O O O Si O O O O O O Si Si O Si O O O O O Si O O O O Si O O Hf O O O O O O O O O O O O O O Hf O Hf O Hf O O Hf O O O O O Hf Hf O Hf O O O O O Hf O Hf Hf Hf O Hf O Hf O Hf O O O O O O Hf Hf Hf O Hf O O O Hf Hf Hf O O O O Hf Hf O O O Ti U Ti O O U O O Ti O O O O O U O Ti O O O O O O O O U", "tags": "1110011010111111010010010010010001010111011110111000001101001110101001011121111211222112221122121211212122222221122212121212111222121121211211121111111111111111111111111111", "positions_angstrom": [[1.338, 2.895, 10.214], [0.754, 5.02, 13.71], [2.814, 2.9, 17.279], [1.158, 9.436, 7.447], [10.282, 9.322, 8.254], [7.619, 9.049, 13.106], [3.616, 9.331, 12.91], [3.871, 9.848, 6.762], [1.392, 1.586, 11.142], [7.702, 5.45, 6.713], [3.771, 0.238, 9.636], [4.971, 6.664, 11.465], [1.569, 5.364, 11.284], [5.913, 6.475, 12.8], [9.427, 6.079, 17.045], [1.875, 2.007, 12.61], [6.388, 6.367, 6.514], [1.006, 8.984, 12.131], [8.786, 3.986, 9.106], [4.925, 8.612, 6.592], [10.202, 4.673, 9.447], [4.45, 1.598, 9.083], [5.206, 7.167, 7.275], [10.472, 0.835, 11.349], [5.641, 7.363, 8.84], [8.546, 9.056, 5.674], [2.178, 8.62, 13.195], [4.771, 2.083, 7.57], [7.656, 3.997, 5.979], [1.215, 4.487, 9.986], [1.164, 9.407, 5.836], [3.706, 4.853, 8.17], [9.131, 0.048, 6.077], [4.85, 4.968, 9.367], [3.899, 6.18, 7.234], [8.021, 3.621, 10.512], [9.299, 10.493, 7.706], [7.743, 4.883, 11.519], [6.276, 9.937, 12.846], [4.485, 1.354, 12.564], [9.624, 7.906, 7.793], [10.267, 9.721, 11.388], [2.372, 7.005, 13.214], [9.683, 5.324, 13.801], [4.779, 10.028, 10.677], [0.422, 7.996, 5.428], [2.39, 0.545, 10.409], [8.133, 9.227, 14.656], [5.631, 6.255, 10.015], [3.931, 3.467, 7.338], [6.352, 2.299, 7.438], [4.395, 0.877, 6.527], [0.125, 0.099, 5.37], [2.744, 9.601, 5.577], [5.914, 8.483, 18.957], [1.647, 10.629, 15.49], [9.46, 7.758, 6.158], [8.84, 9.417, 12.093], [7.792, 2.586, 6.784], [8.871, 6.288, 5.937], [8.913, 4.268, 14.802], [6.464, 5.0, 15.734], [7.168, 7.511, 12.819], [8.246, 1.367, 5.794], [4.794, 10.269, 12.285], [8.867, 2.793, 7.995], [3.289, 1.22, 18.979], [2.251, 5.004, 8.869], [7.91, 5.144, 8.319], [2.047, 5.438, 12.834], [3.472, 9.816, 8.35], [10.335, 9.259, 9.846], [1.782, 2.92, 19.345], [0.637, 8.401, 18.888], [1.404, 10.016, 24.519], [4.865, 2.666, 14.878], [9.811, 9.215, 16.699], [0.295, 6.348, 20.336], [5.221, 5.741, 18.321], [6.646, 6.518, 24.522], [3.144, 10.066, 20.853], [2.728, 4.797, 18.916], [1.718, 8.266, 22.702], [9.461, 10.021, 24.47], [9.458, 6.525, 24.477], [6.98, 7.245, 16.844], [0.766, 4.036, 16.068], [5.499, 1.268, 24.091], [4.248, 4.775, 22.509], [8.09, 6.521, 23.0], [5.724, 10.03, 20.833], [4.531, 8.326, 20.447], [4.248, 1.268, 22.504], [6.974, 4.77, 22.706], [8.77, 7.641, 16.007], [6.973, 1.269, 22.706], [3.128, 6.562, 20.821], [4.204, 6.528, 24.467], [8.346, 6.505, 20.803], [2.692, 1.288, 14.957], [5.502, 4.77, 24.094], [4.627, 1.304, 20.465], [6.972, 8.27, 22.709], [4.426, 4.92, 20.242], [1.721, 1.268, 22.702], [9.5, 1.269, 22.516], [9.46, 3.019, 24.471], [6.647, 10.02, 24.522], [1.719, 4.772, 22.697], [2.836, 10.017, 22.986], [4.205, 10.02, 24.459], [9.778, 1.23, 20.426], [1.853, 10.034, 19.154], [0.256, 1.268, 24.097], [9.5, 4.772, 22.517], [5.498, 8.269, 24.095], [8.314, 2.896, 20.729], [0.256, 4.768, 24.098], [6.582, 4.897, 12.722], [0.254, 8.266, 24.1], [0.388, 10.024, 20.687], [1.402, 6.514, 24.52], [8.33, 10.021, 20.858], [1.403, 3.021, 24.513], [5.688, 6.504, 20.628], [3.167, 3.028, 20.854], [7.221, 2.74, 18.808], [2.839, 6.519, 22.989], [8.088, 10.02, 22.998], [4.206, 3.02, 24.458], [9.53, 4.695, 20.344], [6.647, 3.019, 24.518], [3.669, 5.066, 15.831], [8.454, 2.833, 16.934], [8.091, 3.019, 22.997], [9.74, 8.248, 20.382], [2.838, 3.021, 22.984], [3.205, 4.313, 13.117], [1.795, 6.473, 17.173], [9.501, 8.266, 22.516], [0.382, 3.029, 20.789], [1.866, 6.802, 19.124], [7.049, 6.669, 19.066], [4.248, 8.268, 22.506], [5.994, 1.003, 18.942], [0.128, 0.856, 15.479], [3.384, 2.465, 13.502], [4.105, 1.545, 16.806], [2.238, 4.797, 16.839], [0.693, 1.271, 18.888], [9.428, 6.807, 14.366], [6.885, 3.28, 15.197], [2.181, 10.436, 17.004], [5.931, 2.82, 17.145], [7.043, 9.938, 19.401], [0.116, 4.129, 18.583], [4.042, 8.164, 16.233], [5.034, 10.666, 16.234], [7.164, 6.016, 10.522], [7.371, 10.188, 17.075], [8.866, 0.425, 16.342], [5.58, 3.228, 20.054], [9.722, 4.324, 16.904], [8.34, 8.345, 18.961], [9.117, 5.174, 12.282], [5.143, 6.697, 14.171], [1.642, 9.288, 14.6], [7.558, 1.56, 14.796], [7.941, 4.734, 18.913], [3.171, 8.37, 18.961], [8.505, 1.052, 18.813], [4.988, 6.639, 16.287]]}, "run_times": ["melt and quench of 2 cells with the learned potential PET-MAD, 64 runs (172 atoms): 2,239 to 7,518 s each on 4 vCPUs (AMD EPYC, Intel Xeon).", "r²SCAN relaxation, 127 runs (172 atoms): 419 to 7,161 s each on 16 vCPUs (AMD EPYC, Intel Xeon).", "HSE06 single point, 3 runs (172 atoms): 728 to 854 s each on 16 vCPUs (AMD EPYC)."]}